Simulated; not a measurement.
{"formula": "MnTiV2O6", "space_group": "P1", "property": "refractive index and optical absorption", "method": {"name": "r²SCAN+U by independent particles, moved to HSE06's gap, without excitons, local fields, phonons or spin–orbit coupling", "program": "dft", "known_error": "We have no test on magnets, and in our tests on 54 other crystals with direct gaps over 1.2 eV, it missed the refractive index measured below the gap by 3% on average."}, "notes": ["HSE06 can hold up moments and open a false gap in a compound that is really a metal, as many with one d electron or a mixed valence are.", "The onsets share the error of HSE06's gap. In our tests on 44 magnetic insulators of 3d metals, HSE06 missed the measured gap, mostly an edge of absorption, by 0.7 eV on average, and was usually too wide.", "Coordinates of k are in the reciprocal axes of the conventional cell.", "The remaining notes are on the crystal's structure and ground state.", "In our tests on oxides, the gap in r²SCAN with a U missed measured ones by 0.5 eV on average, and was about as often too wide as too narrow.", "r²SCAN+U can choose the wrong magnetic order, or give one to a crystal that really has none.", "With a U, an order of the d orbitals can distort a crystal far more than it really does."], "caution": "Some of these results are doubtful; see the notes after them.", "values": {"refractive_index_at_long_wavelengths": 2.35, "electronic_permittivity": 5.51, "refractive_index_at_589_nm": 2.57, "refractive_index_at_589_nm_by_polarisation": {"at 52° from c": 2.44, "at 10° from a": 2.54, "at 44° from c": 2.73}, "birefringence_at_long_wavelengths": 0.154, "birefringence_at_589_nm": 0.294, "abbe_number": null, "onset_of_direct_absorption_at_1_per_μm_eV": 2.35, "onset_above_band_gap_eV": 0.07, "onset_of_direct_absorption_at_10_per_μm_eV": 2.56, "direct_absorption_at_589_nm_per_μm": 0, "efficiency_of_an_ideal_solar_cell_0.5_μm_thick_by_direct_absorption_percent": 14.9}, "structure": {"cell": {"a": 5.09, "b": 5.098, "c": 5.462, "alpha": 89.73, "beta": 62.58, "gamma": 60.58}, "sites": [["Mn", "1a", 0, 0, 0], ["Ti", "1a", 0.9942, 0.5055, 0.5253], ["V", "1a", 0.5825, 0.707, 0.1324], ["V", "1a", 0.5826, 0.203, 0.6313], ["O", "1a", 0.0756, 0.5893, 0.8379], ["O", "1a", 0.0921, 0.7953, 0.3506], ["O", "1a", 0.4466, 0.1263, 0.3555], ["O", "1a", 0.5, 0.9173, 0.8358], ["O", "1a", 0.7552, 0.329, 0.8288], ["O", "1a", 0.7656, 0.4395, 0.3548]], "relaxed_in": "r²SCAN+U (U = 1.7 eV on Mn, 1.4 eV on Ti and 1 eV on V)", "starting_structure": "a calculated one from the Alexandria database"}, "ground_state": {"method": "r²SCAN+U", "program": "dft", "energy_above_hull_meV_per_atom": 29, "magnetic_order": "ferrimagnetic"}, "notes_on_the_results": {"notes": ["Every transition is moved up by 1.33 eV, which makes the least direct gap 2.34 eV, as in HSE06. The band gap in HSE06 is 2.28 eV, and without phonons nothing is absorbed between the two.", "The transition across r²SCAN+U's least direct gap, at a point near k = (0.31, 0.2, 0.12), is weak: its Kane energy 2|p|²/m is 0.05 eV, as a mean over polarisations. No transition at that point up to 3.0 eV higher has a mean Kane energy of 1 eV.", "The polarisations' onsets lie close together: their spread, from where one reaches 1 per μm to where all do, is 0.08 eV.", "Up to 9 eV, the mean ε₂, smoothed, has peaks of 2.9 at 2.7 eV, 3.8 at 4.2 eV, 4.7 at 6.4 eV and 4.8 at 7.1 eV.", "The mean index rises by 0.3607 from 656 to 486 nm, for an Abbe number of 4.4, which doesn't count, since the crystal absorbs at or near those wavelengths.", "Sunlight (AM1.5G) offers 9.2 mA/cm² above the band gap of 2.28 eV, of which a film 500 nm thick on a mirror, with no reflection at its front, absorbs 8.2 by direct transitions. With only the radiative loss of a perfect absorber with that gap, a film's efficiency would be 14.9%. That is as uncertain as the absorption near the edge.", "The shift exceeds the gap that it corrects, so the strength of the absorption near the edge is uncertain. Where that absorption is strong, the index is uncertain too, even at long wavelengths. In a magnet one shift for all transitions is crude, and those within an ion's own shell, which colour many such crystals, are missing.", "The remaining notes are on the crystal's structure and ground state.", "The crystal's relaxation began in space group R3 with 10 atoms in the primitive cell, and didn't keep that symmetry."]}, "run_times": {"this_property": ["HSE06 single point with band energies (10 atoms, 4×4×4 k-mesh, bands at 5 k-points, spin-polarised): 52 s on 16 vCPUs (AMD EPYC).", "r²SCAN+U single point with independent-particle optics, 2 runs (10 atoms, 432 k-points, spin-polarised): 2.0 min (1 k-point for the optics, 33 empty bands) and 5.6 min (46 empty bands) on 16 vCPUs (AMD EPYC).", "Together these used 2.3 vCPU-hours."]}}